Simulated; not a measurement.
{"formula": "RbZn2(HPO4)(PO4)", "space_group": "P-1", "property": "point defect", "of": {"defect": "Li on Zn's site", "site": ["Zn", "2i", 0.3094, 0.3887, 0.8883]}, "method": {"name": "r²SCAN supercell at one k-point, searched from several starting structures in PBEsol, corrected for its size, and set against HSE06's band edges", "program": "VASP 6.6.1, with our DFT code for the band edges and the permittivity, and pydefect 0.10.1 for the correction", "known_error": "Twenty-four acceptors' levels were 0.26 eV from measured ones on average, and mostly too deep, and localised holes were up to 0.8 eV too deep; formation energies were 0.5 eV off for Schottky and Frenkel pairs, nearly all in halides, and a like calculation of neutral oxygen vacancies was 0.8 eV off."}, "notes": ["The remaining notes are on the crystal's structure and ground state.", "The gap in r²SCAN is typically 20 to 30% too narrow, by our tests."], "caution": "Some of these results are doubtful; see the notes after them.", "values": {"host_band_gap_eV": 5.96, "stable_charges": [0, -1], "further_charges_may_be_stable": true, "transition_levels": [{"charges": "0/-1", "above_valence_band_eV": 2.0, "below_conduction_band_eV": 3.95, "kind": "hole localised at the defect"}], "formation_energy_with_fermi_level_at_valence_band_top_eV": {"0": 1.25, "-1": 3.26}, "formation_energy_with_fermi_level_in_mid_gap_eV": 0.28, "growth_for_these_energies": {"favours_the_defect": "most", "chemical_potentials_from_elements_at_0_K_eV": {"Li": -3.65, "Zn": -2.69}, "in_equilibrium_with": ["O₂ gas at 1000 K and 1 bar", "solid Rb₂Zn₂(HPO₄)₃", "solid LiZnPO₄ from the Materials Project", "solid RbZnPO₄ from the Materials Project", "solid Rb₂Zn₃(P₂O₇)₂ from the Materials Project"]}, "unpaired_electrons": {"0": 1, "-1": 0}, "capture_of_a_carrier": {"charge_before": 0, "captures": "electron", "zero_phonon_line_eV": 3.95, "relaxation_energy_eV": 1.46, "mean_phonon_energy_meV": 82, "huang_rhys_factor": 17.8, "classical_barrier_to_nonradiative_capture_eV": 1.06, "emission_peak_if_radiative_eV": 2.49, "emission_width_at_300_K_eV": 0.85}}, "structure": {"cell": {"a": 5.237, "b": 8.87, "c": 9.76, "alpha": 75.36, "beta": 77.3, "gamma": 73.74}, "sites": [["Rb", "2i", 0.2079, 0.2064, 0.3213], ["Zn", "2i", 0.1144, 0.1166, 0.7734], ["Zn", "2i", 0.3094, 0.3887, 0.8883], ["H", "2i", 0.44, 0.5797, 0.5963], ["P", "2i", 0.17, 0.7443, 0.9506], ["P", "2i", 0.3876, 0.7471, 0.3862], ["O", "2i", 0.0282, 0.2686, 0.9021], ["O", "2i", 0.0706, 0.9046, 0.8528], ["O", "2i", 0.0849, 0.7971, 0.3863], ["O", "2i", 0.1475, 0.6116, 0.8823], ["O", "2i", 0.4285, 0.6951, 0.5493], ["O", "2i", 0.4557, 0.7265, 0.9757], ["O", "2i", 0.4732, 0.3983, 0.6844], ["O", "2i", 0.4834, 0.1119, 0.6801]], "relaxed_in": "r²SCAN", "starting_structure": "a measured one from the Crystallography Open Database"}, "ground_state": {"method": "r²SCAN", "program": "our DFT code", "energy_above_hull_meV_per_atom": 0, "magnetic_order": "none"}, "notes_on_the_results": {"notes": ["Charges from +1 to −1 were calculated, in a supercell of 84 atoms whose images lie 11.4 Å apart. There, at one mean-value k-point, away from Γ, VASP relaxed ten defect structures with PBEsol, and then, with r²SCAN, the best at each charge that the defect held. A relaxation stops, often at its first step in the second functional, once it is predicted to gain under 4 meV more in the first or 8 meV in the second, and that gain is counted. One that runs out of steps may have up to 50 meV left. The size correction (after Kumagai and Oba) uses a static permittivity of 5.0 to 5.9 by axis. Of two sites it is on the one that is lowest at a charge of −1, by 0.15 eV in PBEsol. Its other charges were started only there, and on another site its levels may differ.", "Aligned by the mean electrostatic potential, HSE06's valence-band top lies 0.91 eV below r²SCAN's, and its conduction-band bottom 0.40 eV above r²SCAN's, whose gap is 4.65 eV with the supercell's settings. Unless it is said below, a deep level stays put while those edges move, so its depth changes by that edge's shift.", "At the level (0/−1) the hole is localised on a single O (one with 1 Li, 1 P and 1 Rb neighbours). Its energy is taken from the orbital that it empties, in the distorted cell with that orbital filled, since r²SCAN would spread it out, and moves with the valence-band top from r²SCAN to HSE06. It isn't known whether the defect can turn positive, since no starting structure put a second hole into the first one's distortion.", "At a charge of −1, it has 4 O at 1.89 to 2.04 Å, where Zn had 4 O at 1.91 to 2.01 Å. At a charge of 0 the defect has the localised hole. 71% of its orbital is on one O, with 18% on another O nearby. The first O's bond to P, of 1.49 Å, lengthens by 0.07 Å, its bond to Li, of 1.93 Å, lengthens by 0.16 Å, and its bond to Rb, of 2.99 Å, lengthens by 0.21 Å.", "At a charge of 0 the defect can capture an electron from the conduction-band bottom, which frees 3.95 eV. The atoms then move, by 3.1 amu^½ Å in mass-weighted distance, and give 1.46 eV to phonons, so the emission peaks at 2.49 eV. Of that relaxation, 0.44 eV is the correction for the cell's size, mostly for the ions' polarisation beyond it. The motion and its forces are only those within the cell. By the forces that set off that motion, the phonons' mean energy is 82 meV, and so the Huang–Rhys factor is 18. That makes the band 0.81 eV wide at half its height in the cold, and 0.85 eV at 300 K. The two states' parabolas cross 1.1 eV up, which is the classical barrier to capture without light. Any error in HSE06's gap passes into these energies. Stiff modes rule the phonons' mean energy, so the Huang–Rhys factor is a lower bound. The electron is taken from its band's edge, though by this method it first traps itself in this crystal, by 0.25 eV, which would lower the zero-phonon line by as much. In our tests in GaN, this method's emission peaks were 0.15 to 0.9 eV too low.", "By this method a hole also traps itself in the perfect crystal, by 0.84 eV, so no more than the rest of its depth binds it to the defect.", "H₂ and O₂ are taken as no richer than at 1000 K and 1 bar, and all else is at 0 K. With the Fermi level less than 2.70 eV below the conduction-band bottom its energy is below zero, so it would form until it had pushed the Fermi level back.", "Only the nearest neighbours are listed, so longer bonds may be left out. HSE06 often makes so wide a gap too narrow, by a few tenths of an eV or, in the widest, by over 2 eV, so levels may lie further from one edge or both than is given, and one just inside the true gap may be missed. The edges' error also passes into the formation energies of charged states, and of those with a shallow or localised carrier."]}, "run_times": {"this_property": ["Our DFT code, r²SCAN single point (28 atoms, 24 k-points): 17 s on 4 vCPUs (AMD EPYC).", "Our DFT code, HSE06 single point with band energies (28 atoms, 18 k-points, bands at 1 k-point): 3.2 min on 16 vCPUs (AMD EPYC).", "Our DFT code, r²SCAN single point with band energies (28 atoms, 56 k-points, bands at 4 k-points): 9 s on 16 vCPUs (AMD EPYC).", "Our DFT code, r²SCAN DFPT Γ-point phonons, permittivity and Born charges with their ground state (28 atoms, 24 k-points, further k-points of its own for the field's response): 86 s on 16 vCPUs (AMD EPYC).", "pydefect, finite-size charge corrections, 19 runs: 2 to 4 s each on 4 vCPUs (AMD EPYC), summing to 58 s.", "Its runs, timed or not, include those on the perfect crystal, and any on an element, but not those behind its hull of competing phases."]}}